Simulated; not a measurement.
{"formula": "Au8In", "space_group": "I4/mmm", "property": "Bader charges", "method": {"name": "r²SCAN, with Bader's analysis of the density", "program": "our DFT code", "known_error": "In our tests on over 100 crystals, our DFT code's and VASP's mean charges of an element differed by 0.01 e in the median, and by about 0.3 e at most, in perchlorates, where our DFT code's match a calculation with all the electrons."}, "notes": ["Sites are numbered by element in the order of the structure's list, and are given only where an element's atoms differ by 0.05 e or more.", "A Bader charge is not an oxidation state: in a salt it's usually smaller, and in an alloy it also counts how the atoms share the space.", "Our own script averages the atoms' charges, and gives any maximum of the density on a bond between two like atoms of a non-metal or metalloid to those atoms.", "Electrons between the atoms, as in an electride, count as an atom's unless the density has a maximum there.", "The values leave out spin–orbit coupling."], "structure": {"cell": {"a": 8.738, "c": 4.22}, "sites": [["Au", "8h", 0.3334, 0.3334, 0], ["Au", "8i", 0.3335, 0, 0], ["In", "2a", 0, 0, 0]], "relaxed_in": "r²SCAN", "starting_structure": "a calculated one from the Alexandria database"}, "values": {"mean_charges_e": {"Au": -0.12, "In": 0.97}, "charges_of_unlike_sites_e": {"Au1": -0.15, "Au2": -0.09}, "mean_basin_volumes_Å3": {"Au": 18.3, "In": 14.9}}, "ground_state": {"method": "r²SCAN", "program": "our DFT code", "energy_above_hull_meV_per_atom": 3, "magnetic_order": "none"}, "notes_on_the_results": {"notes": ["The remaining notes are on the crystal's structure and ground state.", "The crystal's relaxation began in space group C2/m with 9 atoms in the primitive cell, and ended within 0.03 Å of the higher symmetry of space group I4/mmm."]}, "run_times": {"this_property": ["Our DFT code, r²SCAN single point with Bader charges (9 atoms, 600 k-points): 13 s on 16 vCPUs (AMD EPYC)."]}}